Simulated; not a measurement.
{"formula": "ZnO", "space_group": "P6_3mc", "property": "point defect", "of": {"defect": "N on O's site", "site": ["O", "2b", "1/3", "2/3", 0.9588]}, "method": {"name": "r²SCAN supercell at one k-point, searched from several starting structures in PBEsol, corrected for its size, and set against HSE06's band edges", "program": "VASP 6.6.1, with our DFT code for the band edges and the permittivity, and pydefect 0.10.1 for the correction", "known_error": "Twenty-four acceptors' levels were 0.26 eV from measured ones on average, and mostly too deep; formation energies were 0.5 eV off for Schottky and Frenkel pairs, nearly all in halides, and a like calculation of neutral oxygen vacancies was 0.8 eV off."}, "notes": ["N₂ and O₂ are taken as no richer than at 1000 K and 1 bar, and all else is at 0 K.", "The remaining notes are on the crystal's structure and ground state.", "A crystal with this formula and space group has been made, but this one began from another, predicted structure, and needn't have the same arrangement of atoms.", "The gap of an oxide of Zn, Cd, In or tetravalent Sn in r²SCAN is often half the real one."], "caution": "Some of these results are doubtful; see the notes after them.", "values": {"host_band_gap_eV": 2.44, "stable_charges": [0, -1], "further_charges_may_be_stable": true, "transition_levels": [{"charges": "0/-1", "above_valence_band_eV": 1.65, "below_conduction_band_eV": 0.79}], "formation_energy_with_fermi_level_at_valence_band_top_eV": {"0": 2.35, "-1": 4.0}, "formation_energy_with_fermi_level_in_mid_gap_eV": 2.35, "growth_for_these_energies": {"favours_the_defect": "most", "chemical_potentials_from_elements_at_0_K_eV": {"N": -1.03, "O": -3.26}, "in_equilibrium_with": ["N₂ gas at 1000 K and 1 bar", "elemental Zn"]}, "unpaired_electrons": {"0": 1, "-1": 0}, "capture_of_a_carrier": {"charge_before": -1, "captures": "hole", "zero_phonon_line_eV": 1.65, "relaxation_energy_eV": 0.4, "mean_phonon_energy_meV": 52, "huang_rhys_factor": 7.7, "classical_barrier_to_nonradiative_capture_eV": 0.98, "emission_peak_if_radiative_eV": 1.25, "emission_width_at_300_K_eV": 0.39}}, "measured": ["Measured on ZnO (wurtzite, P63mc): defect level above the valence band 209 meV (for N, acceptor, bulk ZnO, DAP photoluminescence)."], "structure": {"cell": {"a": 3.224, "c": 15.732}, "sites": [["Zn", "2a", 0, 0, 0], ["Zn", "2b", "1/3", "2/3", 0.1665], ["Zn", "2b", "1/3", "2/3", 0.8333], ["O", "2a", 0, 0, 0.1252], ["O", "2b", "1/3", "2/3", 0.292], ["O", "2b", "1/3", "2/3", 0.9588]], "relaxed_in": "r²SCAN", "starting_structure": "a calculated one from the Open Quantum Materials Database"}, "ground_state": {"method": "r²SCAN", "program": "our DFT code", "energy_above_hull_meV_per_atom": 6, "magnetic_order": "none"}, "notes_on_the_results": {"notes": ["Charges from +3 to −1 were calculated, in a supercell of 108 atoms whose images lie 9.7 Å apart. There, at one mean-value k-point, away from Γ, VASP relaxed 18 defect structures with PBEsol, and then, with r²SCAN, the best at each charge that the defect held. A relaxation stops, often at its first step in the second functional, once it is predicted to gain under 4 meV more in the first or 8 meV in the second, and that gain is counted. One that runs out of steps may have up to 50 meV left. The size correction (after Kumagai and Oba) uses a static permittivity of 9.1 to 9.4 by axis. Of three sites it is on the one that is lowest at a charge of −1, by 0.01 and 0.04 eV in PBEsol. Its other charges were started only there, and on another site its levels may differ.", "Aligned by the mean electrostatic potential, HSE06's valence-band top lies 0.91 eV below r²SCAN's, and its conduction-band bottom 0.37 eV above r²SCAN's, whose gap is 1.16 eV with the supercell's settings. Unless it is said below, a deep level stays put while those edges move, so its depth changes by that edge's shift.", "It isn't clear whether one of its orbitals shifts with a band edge from r²SCAN to HSE06, which leaves its donor level (between 1.84 and 2.37 eV below the conduction-band bottom) unsettled.", "At a charge of −1, it has 4 Zn at 1.91 Å, where O had 4 Zn at 1.97 Å. At a charge of 0, with one unpaired electron and 44% of the atoms' spin on one N, it has 4 Zn at 1.94 to 1.97 Å, where O had 4 Zn at 1.97 Å. At a charge of +1, it has 4 Zn at 1.93 Å, where O had 4 Zn at 1.97 Å.", "At a charge of +3 it or the atoms near it can rearrange, but the best such structure that was found misses being stable by 0.39 eV where it comes nearest: it has 1 O at 1.34 Å and 3 Zn at 1.95 to 2.17 Å, where O had 4 Zn at 1.97 Å (of which 1 Zn is now 3.32 Å away), and lies 1.0 Å off the site, and one O atom has moved 0.9 Å towards the defect's site.", "At a charge of −1 the defect can capture a hole from the valence-band top, which frees 1.65 eV. The atoms then move, by 1.5 amu^½ Å in mass-weighted distance, and give 0.40 eV to phonons, so the emission peaks at 1.25 eV. Of that relaxation, 0.17 eV is the correction for the cell's size, mostly for the ions' polarisation beyond it. The motion and its forces are only those within the cell. By the forces that set off that motion, the phonons' mean energy is 52 meV, and so the Huang–Rhys factor is 7.7. That makes the band 0.34 eV wide at half its height in the cold, and 0.39 eV at 300 K. The two states' parabolas cross 0.98 eV up, which is the classical barrier to capture without light. Any error in HSE06's gap passes into these energies. Stiff modes rule the phonons' mean energy, so the Huang–Rhys factor is a lower bound. In our tests in GaN, this method's emission peaks were 0.15 to 0.9 eV too low.", "The energy at a charge of +1 turns on whether one of its orbitals shifts with a band edge from r²SCAN to HSE06, so neither that nor its levels are settled. Whether a charge more positive than 0 is stable isn't known, since that turns on an energy that this method can't give.", "These numbers aren't settled, and are only for information. With the Fermi level at the valence-band top, the formation energy came out at 2.15 eV at a charge of +3, 2.21 eV at +2 and 1.75 eV at +1. Counted from the valence-band top, the runs put the level (+1/0) at 0.60 eV.", "Only the nearest neighbours are listed, so longer bonds may be left out. HSE06 often makes so wide a gap too narrow, by a few tenths of an eV or, in the widest, by over 2 eV, so levels may lie further from one edge or both than is given, and one just inside the true gap may be missed. The edges' error also passes into the formation energies of charged states, and of those with a shallow or localised carrier.", "The remaining notes are on the crystal's structure and ground state.", "The crystal lies 6 meV per atom above another structure of this formula, a measured one (COD 2300450) in space group P6_3mc too but with its atoms arranged differently."]}, "run_times": {"this_property": ["Our DFT code, r²SCAN single point (12 atoms, 98 k-points): 8 s on 4 vCPUs (AMD EPYC).", "Our DFT code, HSE06 single point (12 atoms, 162 k-points): 40 s on 16 vCPUs (AMD EPYC).", "Our DFT code, r²SCAN single point with band energies (12 atoms, 162 k-points, bands at 4 k-points): 9 s on 4 vCPUs (AMD EPYC).", "Our DFT code, r²SCAN DFPT Γ-point phonons, permittivity and Born charges with their ground state (12 atoms, 200 k-points, 675-point k-mesh for the density and further k-points of its own for the field's response): 90 s on 16 vCPUs (AMD EPYC).", "pydefect, finite-size charge corrections, 26 runs: 3 to 7 s each on 4 vCPUs, summing to 90 s.", "Its runs, timed or not, include those on the perfect crystal, and any on an element, but not those behind its hull of competing phases."]}}